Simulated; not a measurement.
{"formula": "MgPt2Zn3", "space_group": "P6/mmm", "property": "relaxed structure and formation energy", "method": {"name": "r²SCAN", "program": "our DFT code", "known_error": "On alloys and other crystals with few anions or none in our tests, it missed measured formation enthalpies by 0.05 eV per atom and volumes by 1.5% on average. Its competing phases and elements may have used any of our builds. Put on one zero, their energies agreed within 0.13 meV per atom in nine of ten, but about one magnetic run in fifty ended in another state."}, "notes": ["A learned potential took the relaxation's first steps, and DFT finished it. No distortion of lower symmetry was looked for, except any that an order of spins or orbitals brings, so the crystal may be unstable against one.", "The values with spin–orbit coupling rest on a further run, with no atom moved. All the others leave it out. In our tests on six compounds, our DFT code and VASP differed by 0.01 eV per atom on average in the coupling's effect on the formation energy.", "The hull is built from a list of measured and predicted phases of these elements, in the same method. Most of those were relaxed by a learned potential and then loosely by DFT, which in a few left the potential's cell as it was.", "In our tests the cohesive energies of 22 transition metals missed by 0.4 eV per atom on average, and a compound carries its elements' errors in proportion.", "The states at the Fermi level are averaged over about 0.1 eV.", "A label such as Mg1 counts that element's sites, in the structure's order.", "The formation energy is relative to hcp Mg, fcc Pt and hcp Zn.", "Our list of phases has no other structure of this formula, so none was compared."], "values": {"formation_energy_eV_per_atom": -0.541, "energy_above_hull_meV_per_atom": 56, "cohesive_energy_eV_per_atom": 3.46, "band_gap_eV": 0.0, "states_at_fermi_level_per_eV_per_atom": 0.33, "unenhanced_sommerfeld_coefficient_mJ_per_K2_per_mol_of_atoms": 0.78, "density_g_per_cm3": 10.17, "volume_Å3_per_atom": 16.61, "magnetic_order": "none", "formation_energy_with_spin_orbit_eV_per_atom": -0.52, "band_gap_with_spin_orbit_eV": 0.0, "states_at_fermi_level_with_spin_orbit_per_eV_per_atom": 0.32, "dimensions_of_bonding": 3, "is_polar": false, "nearest_neighbours_Å": {"Pt–Zn": 2.49, "Mg–Pt": 2.95}, "neighbours": {"Mg1": "6 Pt at 2.95 Å and 12 Zn at 3.39 Å", "Mg2": "6 Pt at 3.11 Å and 12 Zn (6 at 3.24 and 6 at 3.35 Å)", "Pt": "6 Zn (2 at 2.49 and 4 at 2.55 Å), 2 Pt at 2.95 Å and 3 Mg (1 at 2.95 and 2 at 3.11 Å)", "Zn1": "4 Pt at 2.49 Å, 4 Zn at 2.80 Å and 4 Mg at 3.35 Å", "Zn2": "4 Pt at 2.55 Å, 4 Zn (2 at 2.68 and 2 at 2.80 Å) and 4 Mg (2 at 3.24 and 2 at 3.39 Å)"}, "lowest_mixture_of_other_formulas": [{"formula": "PtZn3", "space_group": "I4/mmm", "share_of_atoms": 0.667, "formation_energy_eV_per_atom": -0.441, "structure_is_from": "the Materials Project"}, {"formula": "MgPt", "space_group": "P4/mmm", "share_of_atoms": 0.333, "formation_energy_eV_per_atom": -0.912, "structure_is_by_analogy": true}], "energy_above_that_mixture_meV_per_atom": 56}, "structure": {"cell": {"a": 9.129, "c": 4.143}, "sites": [["Mg", "1a", 0, 0, 0], ["Mg", "2d", "1/3", "2/3", 0.5], ["Pt", "6l", 0.1866, 0.3732, 0], ["Zn", "3f", 0.5, 0, 0], ["Zn", "6k", 0.2939, 0, 0.5]], "relaxed_in": "r²SCAN", "before_relaxation": {"source": "a guess, made by putting other elements into a known structure and scaling its cell", "space_group": "P6/mmm", "cell": {"a": 9.072, "c": 4.091}, "sites": [["Mg", "1a", 0, 0, 0], ["Mg", "2d", "1/3", "2/3", 0.5], ["Pt", "6l", 0.1816, 0.3632, 0], ["Zn", "3f", 0.5, 0, 0], ["Zn", "6k", 0.292, 0, 0.5]]}}, "notes_on_the_results": {"notes": ["No lower state came from starting with parallel or opposed spins."]}, "run_times": {"relaxation_and_ground_state": ["The learned potential PET-MAD, first guess at the structure, which DFT may not use (18 atoms): 18 s on 4 vCPUs (AMD EPYC).", "Our DFT code, r²SCAN single point, 7 runs (18 atoms): from 8 s (144 k-points, light settings) to 24 s (144 k-points, spin-polarised, light settings) on 4 vCPUs (AMD EPYC), summing to 1.8 min.", "Our DFT code, r²SCAN single point, 6 runs: from 8 s (18 atoms, 144 k-points, spin-polarised, light settings) to 21 s (36 atoms, 80 k-points, spin-polarised, light settings) on 16 vCPUs, summing to 99 s.", "Our DFT code, r²SCAN relaxation, 2 runs (18 atoms): 16 s (144 k-points, 7 steps) and 23 s (432 k-points, 5 steps) on 16 vCPUs (Intel Xeon).", "Our DFT code, r²SCAN single point with band energies (18 atoms, 250 k-points, bands at 98 k-points): 20 s on 16 vCPUs (Intel Xeon).", "Our DFT code, r²SCAN single point with density of states (18 atoms, 112 k-points, 896-point k-mesh for the density of states): 12 s on 16 vCPUs (Intel Xeon).", "Our DFT code, r²SCAN+SOC single point with density of states (18 atoms, 112 k-points, 896-point k-mesh for the density of states): 90 s on 16 vCPUs (Intel Xeon).", "Together these used 78 vCPU-minutes."]}}